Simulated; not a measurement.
{"formula": "MnCoSi", "space_group": "Pnma", "property": "magnetocrystalline anisotropy and orbital moments", "method": {"name": "r²SCAN with spin–orbit coupling, in the projected form, by second variation, summed by tetrahedra, without the spins' canting", "program": "dft", "known_error": "On 20 ferromagnetic metals in our tests, given their measured structures and orders, it had the measured easy direction for 16 and the anisotropy constant within a factor of two for 10, but another order can reverse its sign. r²SCAN has no unique form for spins that can tilt. On 60 random magnets with small cells, in the DFT code but with smearing, older PAW data and coarser k-meshes, the spin–orbit part in its multicollinear form, which we trust less, differed from the projected form's by a median of 21%, and had the other sign for 6."}, "notes": ["The anisotropy is for 0 K, and includes the dipolar energy. We haven't tested the orbital moments against measurements.", "The remaining notes are on the crystal's structure and ground state.", "r²SCAN can give a metal moments that are too large, or that the real one lacks, and can choose the wrong order.", "r²SCAN's large moments on Mn made several metals' volumes over 5% too large in our tests."], "caution": "Some of these results are doubtful; see the notes after them.", "structure": {"cell": {"a": 5.766, "b": 3.698, "c": 6.749}, "sites": [["Mn", "4c", 0.017, 0.25, 0.187], ["Co", "4c", 0.1612, 0.25, 0.5583], ["Si", "4c", 0.2755, 0.25, 0.8783]], "relaxed_in": "r²SCAN", "starting_structure": "a measured one from the Crystallography Open Database"}, "values": {"anisotropy_constant_MJ_per_m3": 0.0058, "anisotropy_energy_meV_per_magnetic_atom": 0.0007, "easy_axis": "a", "hard_axis": "b", "direction_is_clear_of_the_k_point_error": false, "spin_magnetisation_T": 1.28, "orbital_moments_μB": {"spins along a": {"Mn": 0.02, "Co": 0.029}, "spins along c": {"Mn": 0.017, "Co": 0.036}}}, "ground_state": {"method": "r²SCAN", "program": "dft", "energy_above_hull_meV_per_atom": 0, "magnetic_order": "ferromagnetic"}, "notes_on_the_results": {"notes": ["Spin–orbit coupling is added to the collinear state by second variation. In r²SCAN the spin moments within atomic spheres are Mn 3.36, Co 0.84, Si −0.11 μB. The magnetic atoms are taken to be those of Mn and Co.", "The easiest direction comes out as a. Spins along c cost 0.0007 meV per magnetic atom more, and along b, the hardest, 0.0017. The barrier between the first two is K = 0.0058 MJ/m³, to within about 0.0046 from the k-points and how they are summed. K is too near its error, so which direction is easier isn't settled.", "In meV per magnetic atom, the energy along c less that along a is made of −0.0029 from spin–orbit coupling in second variation with smearing, +0.0006 from removing the smearing and +0.0030 from the dipolar fields between the atoms (without a sample's shape). Half the change in each element's spin–orbit energy is Mn +0.0070, Co −0.0112, Si +0.0006. That splits what two elements cause together equally between them, and would add up to the first part if second order were exact.", "Orbital moments are means over a site's atoms, projected on orthogonalised (Löwdin) atomic orbitals, in second variation, and positive where parallel to the atom's spin.", "The anisotropy field 2|K|/M would be 0.0114 T and the hardness 0.07, but no field, magnetic hardness or energy product is given as a value, since K's sign isn't settled.", "The elements' parts nearly cancel, so second variation may be far off a self-consistent result.", "The dipolar part is summed over the spin density of the run without spin–orbit coupling. It leaves out each atom's field on itself, taking an atom to be all the points that lie nearest to it. With touching spheres as the atoms, it would be +0.0031 meV per magnetic atom, in place of +0.0030.", "In its projected form, r²SCAN sees the spin density only along the direction that is being tested, so a tilt of the spins away from that direction has no exchange field. Symmetry lets the spins cant when they lie along some of these directions. The projected form leaves out the energy of that canting, which can exceed the whole anisotropy, and reverse its sign.", "The finest k-mesh has 2,800 points. The directions' energies are summed on it by tetrahedra, which have no smearing but converge more slowly with the k-mesh. The density, the spin and orbital moments and the elements' shares have a Gaussian smearing of 0.1 eV. The PAW data and the cutoff, of 561 eV, are the defaults of the DFT code."]}, "run_times": {"this_property": ["r²SCAN single point (12 atoms, 350 k-points, spin-polarised): 40 s on 4 vCPUs (Intel Xeon).", "NumPy and SciPy, dipolar sum over the spin density: 7 s on 4 vCPUs (Intel Xeon).", "r²SCAN single point with force-theorem magnetic anisotropy, continued from the converged state (12 atoms, 350 k-points, 2,800-point k-mesh for the non-self-consistent bands, spin-polarised): 7.9 min on 4 vCPUs (Intel Xeon).", "Together these used 35 vCPU-minutes."]}}